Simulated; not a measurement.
{"formula": "Au2ZnSn2", "space_group": "P2_1/m", "property": "optical response and colour of a metal", "method": {"name": "r²SCAN", "program": "dft", "known_error": "In our tests on 21 metals, its reflectance near 633 nm missed the measured one by 4 percentage points in the median, but by 19 to 28 in copper, TiN and AuAl₂, and in an earlier test by 38 in VN."}, "notes": ["The spectrum is that of independent particles, without local fields or spin–orbit coupling. The free electrons' damping isn't calculated, but taken as 0.1 eV. The transitions between bands are smeared by 0.1 eV, and their lifetimes, which would smooth peaks and dips, are left out.", "A reflectance is a flat surface's at normal incidence, and the colour is that of its mirror reflection in daylight. They and ε are means over polarisations. The film is free-standing and has that mean ε, and the sunlight is AM1.5G. The sphere is far smaller than the wavelength, and a value for a range is a mean over photon energy.", "r²SCAN puts the filled d bands of Au too high, so any transitions from them begin too low, in a true metal by some tenths of an eV.", "The lowest plasmon is taken as the first energy at which ε₁ rises through zero with an ε₂ under 2, or under 5 if that zero is sharp. The strongest peak of energy loss can lie far higher. Over 8 eV ε₁ often grazes zero, so the plasmon can be many eV wide, and another zero could have counted. Its energy hasn't been tested against measurement."], "structure": {"cell": {"a": 5.831, "b": 4.111, "c": 8.783, "beta": 92.19}, "sites": [["Au", "2e", 0.0647, 0.25, 0.2323], ["Au", "2e", 0.2831, 0.25, 0.6622], ["Zn", "2e", 0.0876, 0.25, 0.9311], ["Sn", "2e", 0.5222, 0.25, 0.1428], ["Sn", "2e", 0.7437, 0.25, 0.57]], "relaxed_in": "r²SCAN", "starting_structure": "a calculated one from the Alexandria database"}, "values": {"unscreened_plasma_energy_of_free_electrons_eV": 6.71, "least_unscreened_plasma_energy_over_polarisations_eV": 5.94, "polarisation_of_plasmon_and_onset": "in the direction in which the crystal conducts best", "lowest_plasmon_eV": 11.8, "interband_onset_eV": null, "reflectance_percent": {"450 nm": 74, "550 nm": 76, "633 nm": 81, "650 nm": 81}, "permittivity_at_633_nm": {"ε1": -26, "ε2": 18}, "interband_ε2": {"0.5 eV": 162, "0.75 eV": 92, "1 eV": 60, "1.25 eV": 43, "1.5 eV": 31, "2 eV": 17, "3 eV": 9.8, "5 eV": 4.1}, "plasmonic_quality_−ε1/ε2_at_633_nm": 1.4, "colour_CIELAB": {"L*": 90, "a*": 2, "b*": 2, "C*": 3}, "sunlight_absorbed_by_an_opaque_piece_percent": 19, "daylight_through_a_10_nm_film_percent": 20, "width_of_hyperbolic_range_eV": 0.0, "absorption_of_a_small_sphere_in_water_um2_per_um3": {"400 to 700 nm": 10, "700 to 1350 nm": 1.9}, "mean_interband_ε2_from_800_to_2500_nm": 71}, "ground_state": {"method": "r²SCAN", "program": "dft", "energy_above_hull_meV_per_atom": 80, "magnetic_order": "none"}, "notes_on_the_results": {"notes": ["The free electrons' plasma energy is 6.71 eV (7.2 along b, 6.9 at 34° from c and 5.9 at 32° from a). The plasmon is given for light polarised in the direction in which the crystal conducts best. With the transitions between bands, the lowest plasmon lies at 11.80 eV, where that polarisation's ε₁ rises through zero and ε₂, with the free electrons' part, is 1.0.", "For light polarised in the direction in which the crystal conducts best, the ε₂ of the transitions between bands is already over 1 at 0.3 eV, the lowest energy that is looked at, so no onset is given. A clear window, in which it stays under 1 just above the plasmon, is looked for only where the plasmon lies under 5 eV.", "At 633 nm, by axis, ε is −33 + 18i at 41° from c, −28 + 17i along b and −17 + 19i at 38° from a. Depending on the polarisation, the reflectance runs from 74 to 85%, a contrast of 12 points by the unrounded values.", "The absorption of a small sphere of it in water has no strong, clear peak between 0.5 and 5 eV, but rises to 130 μm² per μm³ by 5 eV. The sphere's plasmon needs ε₁ near −3.5 and a small ε₂."]}, "run_times": {"this_property": ["r²SCAN single point with independent-particle optics (10 atoms, 288 k-points, 144-point k-mesh for the optics, 143 bands, k·p interpolation between the k-points): 55 s on 16 vCPUs (AMD EPYC)."]}}